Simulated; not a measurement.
{"formula": "Na3Cr3SiSe8", "space_group": "R-3m", "property": "effective masses", "method": {"name": "r²SCAN without spin–orbit coupling or phonons, as the bare bands' conductivity masses, averaged over each edge's carriers at 300 K", "program": "The DFT code and BoltzTraP2 26.3.1", "known_error": "We have no test on magnets, whose masses depend strongly on the functional."}, "notes": ["A carrier's mass is the harmonic mean over directions.", "The distance to the next band is the least at one k-point, among the states within 0.1 eV of the edge.", "The masses are averaged over magnetic domains.", "The moments are held in their order, which a real crystal may have lost at 300 K. Another order, even of nearly the same energy, can halve or double a heavy mass.", "The remaining notes are on the crystal's structure and ground state.", "r²SCAN can choose the wrong magnetic order, or give one to a crystal that really has none."], "caution": "The crystal's structure or ground state is in some doubt; see the notes after the results.", "values": {"electron_mass_mₑ": 0.57, "electron_masses_by_direction_mₑ": {"in the ab plane": 0.45, "along c": 1.2}, "electron_density_of_states_mass_mₑ": 0.58, "effective_density_of_conduction_states_at_300_K_per_cm3": 1.1e+19, "distance_to_the_next_conduction_band_of_its_spin_eV": 0.49, "hole_mass_mₑ": 0.86, "hole_masses_by_direction_mₑ": {"in the ab plane": 0.58, "along c": 18}, "hole_density_of_states_mass_mₑ": 1.7, "effective_density_of_valence_states_at_300_K_per_cm3": 5.6e+19, "distance_to_the_next_valence_band_of_its_spin_eV": 0.0}, "structure": {"cell": {"a": 7.36, "c": 20.841}, "sites": [["Na", "9d", 0.5, 0, 0.5], ["Cr", "9e", 0.5, 0, 0], ["Si", "3a", 0, 0, 0], ["Se", "6c", 0, 0, 0.2659], ["Se", "18h", 0.1628, 0.8372, 0.0659]], "relaxed_in": "r²SCAN", "starting_structure": "a calculated one from the Alexandria database"}, "ground_state": {"method": "r²SCAN", "program": "dft", "energy_above_hull_meV_per_atom": 19, "magnetic_order": "antiferromagnetic"}, "notes_on_the_results": {"notes": ["The magnetic cell is twice as large as the crystal's primitive cell. That folds the bands, so the next band can be the same one, brought from another wavevector.", "The remaining notes are on the crystal's structure and ground state.", "In its magnetic order, a distortion strains the crystal by up to 0.2% and shifts atoms by up to 0.02 Å, which is averaged out in the structure that is given.", "Without a U, the gap in r²SCAN of a compound with moments on an open d shell can be several times too narrow."]}, "run_times": {"this_property": ["r²SCAN single point with band energies, 6 runs (30 atoms, 64 k-points, spin-polarised): from 1.7 min (bands at 28 k-points) to 17 min (bands at 320 k-points) on 16 vCPUs (Intel Xeon), summing to 60 min.", "BoltzTraP2, band interpolation and Boltzmann transport (30 atoms, 12 bands, 702 irreducible k-points): 13 s on 4 vCPUs (AMD EPYC).", "Together these used 16 vCPU-hours."]}}